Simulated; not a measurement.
{"formula": "Ba2Rh4Sb3As", "space_group": "P-4m2", "property": "Mössbauer parameters", "of": {"nucleus": "121Sb"}, "method": {"name": "r²SCAN", "program": "dft", "known_error": "In our tests its isomer shifts missed 16 measured ones by 0.5 mm/s on average, and its quadrupole couplings missed 83 measured ones of various elements, three of them Sb's, by 10% in the median."}, "notes": ["The parameters are for atoms at rest. Velocities are for the γ ray of 37.13 keV. The coupling is eQVzz, for the ground level's tabulated quadrupole moment Q of −543 mb (Stone, IAEA, INDC(NDS)-0833, 2021). A site's number counts its element's sites in the structure's order.", "The hyperfine field rests on the calculated magnetic order, leaves out its orbital and dipolar parts, and isn't given as a value. At Sb in Pd₂MnSb it was 15% too large (Phys. Rev. C 13, OSTI 7362589).", "The isomer shift is against InSb, from the density at the nucleus by a straight line that is fitted to the measured shifts of 16 sites. In our tests that line put InSb itself at +0.47 mm/s, and not at zero. How well it ranks similar crystals hasn't been tested.", "Spin–orbit coupling is left out, which can move the gradients at and beside Sb. In our tests it moved some heavy elements' by next to nothing, and Bi's in Bi₂Se₃ by over half.", "The gradients are those of the magnetic state, whose order, uneven filling of the orbitals or slight distortion can give a site a gradient or an asymmetry that the structure's symmetry forbids.", "The remaining notes are on the crystal's structure and ground state.", "The magnetic orders were compared without spin–orbit coupling, which is strong on Rh, and can change which is lowest."], "caution": "Some of these results are doubtful; see the notes after them.", "structure": {"cell": {"a": 4.621, "c": 10.538}, "sites": [["Ba", "2g", 0, 0.5, 0.2579], ["Rh", "1a", 0, 0, 0], ["Rh", "1b", 0.5, 0.5, 0], ["Rh", "2g", 0, 0.5, 0.6121], ["Sb", "1c", 0.5, 0.5, 0.5], ["Sb", "2g", 0, 0.5, 0.8725], ["As", "1d", 0, 0, 0.5]], "relaxed_in": "r²SCAN", "starting_structure": "a calculated one from the Alexandria database"}, "values": {"sites": {"Sb1": {"isomer_shift_mm_per_s": 0.89, "quadrupole_coupling_mm_per_s": 8.98, "Vzz_1e21_V_per_m2": -20.5, "asymmetry": 0, "Vzz_axis": "along c", "contact_hyperfine_field_T": null}, "Sb2": {"isomer_shift_mm_per_s": 1.29, "quadrupole_coupling_mm_per_s": 0.38, "Vzz_1e21_V_per_m2": -0.87, "asymmetry": 0.08, "Vzz_axis": "along c (towards a neighbouring Rh)", "contact_hyperfine_field_T": null}}, "mean_isomer_shift_mm_per_s": 1.16}, "ground_state": {"method": "r²SCAN", "program": "dft", "energy_above_hull_meV_per_atom": 72, "magnetic_order": "ferromagnetic", "kind_of_order_is_decided_in_this_method": false}, "notes_on_the_results": {"notes": ["At Sb1 the calculation gives a contact hyperfine field of −1.3 T, counted as positive along the crystal's net spin moment.", "At Sb2, a coarser mesh of k-points changes the quadrupole coupling by 0.03 mm/s.", "At Sb2 the calculation gives a contact hyperfine field of +4.7 T, counted as positive along the crystal's net spin moment.", "By Löwdin's projections, Sb1's valence shell holds 1.50 s and 3.23 p electrons, of which the p orbital along the axis of Vzz holds 1.23 electrons, and the two across it 1.00 each on average; Sb2's valence shell holds 1.51 s and 3.36 p electrons, of which the p orbital along the axis of Vzz holds 1.13 electrons, and the two across it 1.11 each on average. These counts move charge from anions to cations, so they compare only between sites with like neighbours, and to about 0.03 electron. In our tests such counts followed large changes of a gradient, but not always those of about 10%. In a few test crystals an s electron was worth about −19 mm/s of shift, and a p electron +1.", "The remaining notes are on the crystal's structure and ground state.", "The magnetic order is undecided, since the lowest states are too close to rank with confidence. DFT often gives a metal weak moments that the real one lacks, so this one's may not be real."]}, "run_times": {"this_property": ["r²SCAN single point with electric field gradients, 2 runs (10 atoms, spin-polarised): 47 s (784 k-points) and 1.9 min (1,800 k-points) on 16 vCPUs (AMD EPYC).", "r²SCAN single point (10 atoms, 512 k-points, spin-polarised): 57 s on 16 vCPUs (AMD EPYC).", "Together these used 58 vCPU-minutes."]}}